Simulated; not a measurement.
{"formula": "Rb3Ac(BO3)2", "space_group": "P-3m1", "property": "Bader charges", "method": {"name": "r²SCAN, with Bader's analysis of the density", "program": "our DFT code", "known_error": "In our tests on over 100 crystals, our DFT code's and VASP's mean charges of an element differed by 0.01 e in the median, and by about 0.3 e at most, in perchlorates, where our DFT code's match a calculation with all the electrons."}, "notes": ["A Bader charge is not an oxidation state: in a salt it's usually smaller, and in an alloy it also counts how the atoms share the space.", "Our own script averages the atoms' charges, and gives any maximum of the density on a bond between two like atoms of a non-metal or metalloid to those atoms.", "The values leave out spin–orbit coupling.", "The remaining notes are on the crystal's structure and ground state.", "The gap in r²SCAN is typically 20 to 30% too narrow, by our tests."], "values": {"mean_charges_e": {"Rb": 0.85, "Ac": 2.32, "B": 2.39, "O": -1.61}, "mean_basin_volumes_Å3": {"Rb": 26.1, "Ac": 22.0, "B": 1.8, "O": 18.1}}, "structure": {"cell": {"a": 5.824, "c": 7.253}, "sites": [["Rb", "1a", 0, 0, 0], ["Rb", "2d", "1/3", "2/3", 0.2296], ["Ac", "1b", 0, 0, 0.5], ["B", "2d", "1/3", "2/3", 0.7121], ["O", "6i", 0.1958, 0.8042, 0.7121]], "relaxed_in": "r²SCAN", "starting_structure": "a calculated one from the Alexandria database"}, "ground_state": {"method": "r²SCAN", "program": "our DFT code", "energy_above_hull_meV_per_atom": 0, "magnetic_order": "none"}, "run_times": {"this_property": ["Our DFT code, r²SCAN single point with Bader charges (12 atoms, 240 k-points): 38 s on 4 vCPUs (Intel Xeon)."]}}